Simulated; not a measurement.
{"material": "WC on GaN(000-1)", "family": "contacts to nitride semiconductors", "design": {"semiconductor": "GaN", "face": "(000-1)", "contact": "WC"}, "name": "WC on GaN(000-1)", "semiconductor": "GaN", "semiconductor_face": "(000-1)", "contact": "WC", "contact_structure": "WC type", "contact_space_group": "P-6m2", "spin": "none, so any magnetic order is left out", "terminating_element": null, "segregated_element": null, "method": "Periodic cells of alternating semiconductor and contact, each with two interfaces and its own orientation of the contact, which takes the strain. The learned potential PET-MAD chose each cell's endings and arrangement. Our DFT code then relaxed all but the semiconductor's middle in r²SCAN (PAW, 480 eV). A barrier joins r²SCAN's Fermi level to the bulk's HSE06 band edges through the electrostatic potential in that middle, with spin–orbit coupling in the valence edge. It is the named face's, and the interface energy is the mean of that face's and the opposite one's. The interface energy is against the bulk semiconductor and the strained contact, whose strain energy is the learned potential's, at the chemical potentials given, which are in the middle of any range that is left free, and against the pure element for any added atoms. That with no reservoir has each cell at the potentials that favour it least, of those that the two crystals allow. A relaxation has settled once its forces are under 0.12 eV/Å and the next step promises under 0.03 eV, or once they are under 0.35 eV/Å and two steps have gained under 0.03 eV.", "check_against_measurements": {"summary": "This method failed its comparison with measurements on such contacts. Against published electron barriers of 13 contacts on GaN and AlN, it was 1.16 eV off (root mean square), though studies of n-type and p-type layers differ by more than that among themselves. Within one study, the difference between two contacts was 1.00 eV off, which is worse than the 0.42 eV of predicting none. AlGaN₂, BN, most compounds and interface energies are unchecked. That comparison came before the search was made to favour stoichiometric faces, and a rerun of most of its cases was still worse than predicting none. The calculated gaps of GaN and AlN are 3.15 and 5.61 eV, against a measured 3.43 (Liu et al., MRS Proceedings) and 6.02 (Physical Review B 82, 075208, 2010). So these values are this method's, and aren't known to be a real contact's.", "properties": {}}, "notes": ["on this polar face the barrier is rough, as the potential's slope in the semiconductor's middle is followed in a straight line to the face", "every interface is clean and at 0 K; the search lets the outer 3 to 4 Å of each crystal mix, which for a reactive metal can take up most or all of the contact, as that may be only 11 Å thick", "the search is short and can miss the lowest arrangement, and the barriers have no image lowering or band bending", "the k-mesh is shifted to leave out the zone's centre, so states at a band's very edge aren't sampled; a negative barrier means that the Fermi level lies in the band, and its size is rough", "VASP supplied the band edges' small steps from the k-mesh to the true extrema, and the spin–orbit shift", "in choosing the cells, any more or less N than a stoichiometric face has was priced at whichever end of the semiconductor's range of chemical potentials favours it least", "the search could add or remove outer atoms, so the element that meets the contact needn't be the one that usually ends this face"], "caution": "Some of these results are doubtful; see the notes after them.", "electron_barrier_eV": 0.16, "hole_barrier_eV": 2.99, "hse06_band_gap_eV": 3.15, "interface_energy_J_per_m2": 2.2, "interface_energy_with_no_reservoir_J_per_m2": 3.01, "values_are": "means over the cells", "cells_without_a_result": 0, "barrier_standard_error_eV": 0.23, "barrier_standard_error_is": "from these cells' scatter", "chemical_potentials_against_the_elements_eV": {"Ga": -0.65, "N": -0.65, "W": -0.23, "C": -0.23}, "cells": [{"contact_face": "(10-10)", "contact_strains_percent": [-2.6, -4.2], "area_angstrom2": 61.6, "formula": "C40Ga56N64W48", "electron_barrier_eV": 0.39, "hole_barrier_eV": 2.77, "interface_energy_J_per_m2": 1.96, "rough_electron_barrier_at_the_opposite_face_eV": 0.26, "k_mesh": [6, 2, 1], "largest_force_eV_per_angstrom": 0.024, "relaxation_settled": true, "thickest_mixed_layer_angstrom": 0.0, "contact_atoms": 88, "contact_atoms_over_3.6_angstrom_from_the_semiconductors": 56, "structure_from_the_learned_potential": {"lattice_angstrom": [[4.783, 2.761, 0.0], [-7.971, 8.284, 0.0], [-2.917, 2.609, 36.517]], "species": ["W", "W", "W", "W", "W", "W", "W", "W", "C", "C", "C", "C", "C", "C", "C", "C", "W", "W", "W", "W", "W", "W", "W", "W", "N", "N", "N", "N", "N", "N", "N", "N", "Ga", "Ga", "Ga", "Ga", "Ga", "Ga", "Ga", "N", "N", "N", "N", "N", "N", "N", "Ga", "Ga", "Ga", "Ga", "Ga", "Ga", "Ga", "N", "N", "N", "N", "N", "N", "N", "Ga", "Ga", "Ga", "Ga", "Ga", "Ga", "Ga", "N", "N", "N", "N", "N", "N", "N", "Ga", "Ga", "Ga", "Ga", "Ga", "Ga", "Ga", "N", "N", "N", "N", "N", "N", "N", "Ga", "Ga", "Ga", "Ga", "Ga", "Ga", "Ga", "N", "N", "N", "N", "N", "N", "N", "Ga", "Ga", "Ga", "Ga", "Ga", "Ga", "Ga", "N", "N", "N", "N", "N", "N", "N", "Ga", "Ga", "Ga", "Ga", "Ga", "Ga", "Ga", "N", "N", "N", "N", "N", "N", "N", "Ga", "Ga", "Ga", "Ga", "Ga", "Ga", "Ga", "N", "N", "N", "N", "N", "N", "N", "W", "W", "W", "W", "W", "W", "W", "W", "C", "C", "C", "C", "C", "C", "C", "C", "W", "W", "W", "W", "W", "W", "W", "W", "C", "C", "C", "C", "C", "C", "C", "C", "W", "W", "W", "W", "W", "W", "W", "W", "C", "C", "C", "C", "C", "C", "C", "C", "W", "W", "W", "W", "W", "W", "W", "W", "C", "C", "C", "C", "C", "C", "C", "C"], "cartesian_positions_angstrom": [[-3.393, 6.402, -13.476], [-1.001, 7.782, -13.476], [-4.786, 8.816, -13.48], [-2.396, 10.195, -13.48], [0.393, 5.368, -13.483], [-2.0, 3.987, -13.483], [1.789, 2.95, -13.486], [-0.604, 1.568, -13.487], [1.288, 1.05, -12.613], [-0.107, 3.466, -12.617], [-1.499, 5.879, -12.601], [-5.289, 6.92, -12.596], [-2.894, 8.293, -12.595], [-3.897, 4.503, -12.598], [3.678, 2.425, -12.607], [2.28, 4.846, -12.61], [-1.698, 8.991, -10.927], [-2.695, 5.192, -10.934], [-4.09, 7.612, -10.922], [-0.302, 6.571, -10.923], [0.092, 0.361, -10.95], [-1.302, 2.775, -10.954], [2.483, 1.742, -10.933], [1.088, 4.154, -10.935], [0.57, 2.254, -10.139], [-0.794, 4.633, -10.1], [-6.015, 8.166, -10.079], [-2.172, 7.048, -10.059], [-4.606, 5.749, -10.058], [-3.572, 9.486, -10.065], [1.586, 6.075, -10.071], [2.991, 3.638, -10.079], [3.166, 3.672, -8.084], [-3.189, 3.638, -8.077], [-3.228, 9.23, -8.074], [-4.764, 6.374, -8.077], [-1.641, 6.492, -8.083], [-6.359, 9.143, -8.105], [-0.024, 3.702, -8.107], [-1.583, 2.748, -7.491], [4.774, 2.78, -7.484], [-3.167, 5.482, -7.47], [-1.619, 8.319, -7.464], [-4.769, 8.235, -7.464], [-0.031, 5.543, -7.468], [1.579, 2.736, -7.484], [-4.776, 8.272, -5.489], [-3.179, 5.51, -5.49], [-1.6, 8.295, -5.487], [-1.587, 2.758, -5.499], [-0.005, 5.528, -5.492], [0.0, 0.008, -5.496], [1.593, 2.755, -5.502], [-6.372, 9.199, -4.887], [-4.776, 6.432, -4.884], [-3.193, 9.212, -4.885], [-3.184, 3.672, -4.887], [-1.598, 6.45, -4.884], [3.186, 3.68, -4.89], [0.002, 3.682, -4.889], [-6.377, 9.204, -2.917], [-4.783, 6.443, -2.917], [-3.188, 9.204, -2.917], [-3.188, 3.682, -2.917], [-1.594, 6.443, -2.917], [3.188, 3.682, -2.917], [0.0, 3.682, -2.917], [-4.783, 8.284, -2.277], [-3.188, 5.522, -2.277], [-1.594, 8.284, -2.277], [-1.594, 2.761, -2.277], [0.0, 5.522, -2.277], [0.0, 0.0, -2.277], [1.594, 2.761, -2.277], [-4.783, 8.284, -0.32], [-3.188, 5.522, -0.32], [-1.594, 8.284, -0.32], [-1.594, 2.761, -0.32], [0.0, 5.522, -0.32], [0.0, 0.0, -0.32], [1.594, 2.761, -0.32], [-6.377, 9.204, 0.32], [-4.783, 6.443, 0.32], [-3.188, 9.204, 0.32], [-3.188, 3.682, 0.32], [-1.594, 6.443, 0.32], [3.188, 3.682, 0.32], [0.0, 3.682, 0.32], [-6.377, 9.204, 2.277], [-4.783, 6.443, 2.277], [-3.188, 9.204, 2.277], [-3.188, 3.682, 2.277], [-1.594, 6.443, 2.277], [3.188, 3.682, 2.277], [0.0, 3.682, 2.277], [-4.783, 8.284, 2.917], [-3.188, 5.522, 2.917], [-1.594, 8.284, 2.917], [-1.594, 2.761, 2.917], [0.0, 5.522, 2.917], [0.0, 0.0, 2.917], [1.594, 2.761, 2.917], [-4.784, 8.286, 4.857], [-3.186, 5.521, 4.861], [-1.59, 8.285, 4.852], [-1.593, 2.767, 4.861], [0.004, 5.524, 4.861], [0.001, 0.006, 4.852], [1.592, 2.767, 4.862], [-6.38, 9.208, 5.511], [-4.783, 6.442, 5.511], [-3.184, 9.209, 5.499], [-3.188, 3.679, 5.531], [-1.591, 6.446, 5.512], [3.191, 3.686, 5.513], [-0.004, 3.687, 5.531], [-3.185, 9.21, 7.424], [-1.594, 6.448, 7.443], [3.189, 3.685, 7.444], [-4.779, 6.446, 7.446], [1.595, 0.928, 7.447], [-0.008, 3.687, 7.472], [-3.191, 3.678, 7.473], [-4.769, 8.296, 8.069], [-3.18, 5.529, 8.096], [1.601, 2.771, 8.098], [-1.608, 8.286, 8.118], [-3.196, 11.038, 8.119], [-1.598, 2.744, 8.146], [-0.02, 5.533, 8.145], [-4.74, 8.312, 9.99], [-3.174, 5.568, 10.023], [1.636, 2.757, 10.025], [-1.564, 8.323, 10.037], [-7.925, 8.296, 10.038], [-1.568, 2.781, 10.08], [0.026, 5.543, 10.079], [-4.77, 6.492, 10.598], [-6.331, 9.196, 10.599], [-3.181, 3.729, 10.691], [0.039, 3.673, 10.697], [-3.211, 9.194, 10.845], [3.202, 3.612, 10.857], [-1.65, 6.495, 10.855], [-4.904, 6.58, 12.648], [-6.319, 9.031, 12.65], [-2.516, 7.969, 12.656], [-3.92, 10.402, 12.657], [-3.504, 4.149, 12.729], [0.248, 3.171, 12.734], [-1.136, 5.58, 12.797], [2.672, 4.506, 12.801], [-6.804, 7.114, 13.52], [-4.418, 8.491, 13.519], [-3.049, 6.084, 13.567], [-0.619, 7.482, 13.57], [2.152, 2.596, 13.57], [-0.204, 1.24, 13.573], [0.769, 5.039, 13.605], [-1.626, 3.664, 13.605], [-3.219, 9.184, 15.254], [-5.61, 7.803, 15.257], [-1.825, 6.77, 15.274], [3.358, 3.315, 15.276], [-4.219, 5.394, 15.288], [0.971, 1.928, 15.29], [-0.426, 4.346, 15.31], [-2.823, 2.976, 15.311], [-1.337, 8.667, 16.153], [-7.507, 8.31, 16.154], [-0.929, 2.445, 16.176], [-2.326, 4.874, 16.176], [-3.719, 7.293, 16.153], [-5.106, 9.696, 16.155], [1.467, 3.828, 16.176], [0.061, 6.252, 16.175], [-3.52, 4.181, 17.874], [-4.915, 6.598, 17.861], [-6.307, 9.009, 17.862], [0.27, 3.14, 17.874], [-1.128, 5.562, 17.874], [-2.523, 7.978, 17.862], [-3.915, 10.389, 17.863], [2.661, 4.521, 17.875], [-0.634, 7.459, 18.749], [-6.809, 7.111, 18.746], [-0.231, 1.239, 18.751], [-1.628, 3.658, 18.754], [-3.025, 6.078, 18.749], [-4.418, 8.491, 18.746], [2.16, 2.62, 18.752], [0.764, 5.039, 18.754], [-2.821, 2.969, 20.452], [-4.218, 5.388, 20.449], [-5.612, 7.804, 20.449], [0.966, 1.933, 20.452], [-0.43, 4.35, 20.452], [-1.826, 6.769, 20.448], [-3.221, 9.184, 20.448], [3.357, 3.313, 20.452], [0.064, 6.247, 21.33], [-1.331, 8.665, 21.331], [-7.507, 8.317, 21.336], [-0.93, 2.448, 21.336], [-2.327, 4.866, 21.331], [-3.723, 7.284, 21.332], [-5.116, 9.698, 21.337], [1.461, 3.828, 21.335]]}, "structure_relaxed_in_r2scan": {"lattice_angstrom": [[4.783, 2.761, 0.0], [-7.971, 8.284, 0.0], [-2.921, 2.606, 36.468]], "species": ["W", "W", "W", "W", "W", "W", "W", "W", "C", "C", "C", "C", "C", "C", "C", "C", "W", "W", "W", "W", "W", "W", "W", "W", "N", "N", "N", "N", "N", "N", "N", "N", "Ga", "Ga", "Ga", "Ga", "Ga", "Ga", "Ga", "N", "N", "N", "N", "N", "N", "N", "Ga", "Ga", "Ga", "Ga", "Ga", "Ga", "Ga", "N", "N", "N", "N", "N", "N", "N", "Ga", "Ga", "Ga", "Ga", "Ga", "Ga", "Ga", "N", "N", "N", "N", "N", "N", "N", "Ga", "Ga", "Ga", "Ga", "Ga", "Ga", "Ga", "N", "N", "N", "N", "N", "N", "N", "Ga", "Ga", "Ga", "Ga", "Ga", "Ga", "Ga", "N", "N", "N", "N", "N", "N", "N", "Ga", "Ga", "Ga", "Ga", "Ga", "Ga", "Ga", "N", "N", "N", "N", "N", "N", "N", "Ga", "Ga", "Ga", "Ga", "Ga", "Ga", "Ga", "N", "N", "N", "N", "N", "N", "N", "Ga", "Ga", "Ga", "Ga", "Ga", "Ga", "Ga", "N", "N", "N", "N", "N", "N", "N", "W", "W", "W", "W", "W", "W", "W", "W", "C", "C", "C", "C", "C", "C", "C", "C", "W", "W", "W", "W", "W", "W", "W", "W", "C", "C", "C", "C", "C", "C", "C", "C", "W", "W", "W", "W", "W", "W", "W", "W", "C", "C", "C", "C", "C", "C", "C", "C", "W", "W", "W", "W", "W", "W", "W", "W", "C", "C", "C", "C", "C", "C", "C", "C"], "cartesian_positions_angstrom": [[-3.406, 6.395, -13.454], [-1.014, 7.776, -13.453], [-4.799, 8.81, -13.456], [-2.409, 10.19, -13.456], [0.38, 5.361, -13.458], [-2.012, 3.98, -13.46], [1.776, 2.944, -13.46], [-0.617, 1.562, -13.462], [1.278, 1.047, -12.584], [-0.117, 3.462, -12.588], [-1.511, 5.876, -12.576], [-5.299, 6.915, -12.57], [-2.906, 8.29, -12.568], [-3.906, 4.498, -12.568], [3.668, 2.422, -12.572], [2.271, 4.841, -12.572], [-1.707, 8.986, -10.922], [-2.702, 5.19, -10.929], [-4.105, 7.609, -10.914], [-0.315, 6.561, -10.913], [0.085, 0.359, -10.941], [-1.308, 2.771, -10.945], [2.465, 1.738, -10.909], [1.073, 4.145, -10.906], [0.555, 2.247, -10.1], [-0.812, 4.627, -10.073], [-6.033, 8.158, -10.052], [-2.183, 7.037, -10.035], [-4.625, 5.749, -10.034], [-3.582, 9.476, -10.042], [1.572, 6.077, -10.048], [2.984, 3.636, -10.053], [3.157, 3.673, -8.087], [-3.196, 3.633, -8.087], [-3.241, 9.233, -8.088], [-4.771, 6.372, -8.099], [-1.645, 6.493, -8.11], [-6.354, 9.16, -8.144], [-0.005, 3.71, -8.159], [-1.578, 2.757, -7.484], [4.776, 2.784, -7.476], [-3.171, 5.482, -7.461], [-1.628, 8.322, -7.455], [-4.771, 8.232, -7.45], [-0.036, 5.551, -7.45], [1.583, 2.741, -7.45], [-4.779, 8.273, -5.502], [-3.18, 5.512, -5.503], [-1.601, 8.296, -5.501], [-1.583, 2.762, -5.516], [-0.006, 5.528, -5.504], [0.002, 0.011, -5.512], [1.593, 2.758, -5.508], [-6.373, 9.2, -4.87], [-4.777, 6.434, -4.869], [-3.194, 9.214, -4.871], [-3.182, 3.674, -4.872], [-1.599, 6.451, -4.869], [3.189, 3.685, -4.874], [0.001, 3.685, -4.87], [-6.377, 9.204, -2.917], [-4.783, 6.443, -2.917], [-3.188, 9.204, -2.917], [-3.188, 3.682, -2.917], [-1.594, 6.443, -2.917], [3.188, 3.682, -2.917], [0.0, 3.682, -2.917], [-4.783, 8.284, -2.277], [-3.188, 5.522, -2.277], [-1.594, 8.284, -2.277], [-1.594, 2.761, -2.277], [0.0, 5.522, -2.277], [0.0, 0.0, -2.277], [1.594, 2.761, -2.277], [-4.783, 8.284, -0.32], [-3.188, 5.522, -0.32], [-1.594, 8.284, -0.32], [-1.594, 2.761, -0.32], [0.0, 5.522, -0.32], [0.0, 0.0, -0.32], [1.594, 2.761, -0.32], [-6.377, 9.204, 0.32], [-4.783, 6.443, 0.32], [-3.188, 9.204, 0.32], [-3.188, 3.682, 0.32], [-1.594, 6.443, 0.32], [3.188, 3.682, 0.32], [0.0, 3.682, 0.32], [-6.377, 9.204, 2.277], [-4.783, 6.443, 2.277], [-3.188, 9.204, 2.277], [-3.188, 3.682, 2.277], [-1.594, 6.443, 2.277], [3.188, 3.682, 2.277], [0.0, 3.682, 2.277], [-4.783, 8.284, 2.917], [-3.188, 5.522, 2.917], [-1.594, 8.284, 2.917], [-1.594, 2.761, 2.917], [0.0, 5.522, 2.917], [0.0, 0.0, 2.917], [1.594, 2.761, 2.917], [-4.781, 8.285, 4.872], [-3.185, 5.521, 4.874], [-1.59, 8.285, 4.866], [-1.591, 2.763, 4.872], [0.003, 5.524, 4.872], [0.003, 0.003, 4.866], [1.595, 2.765, 4.874], [-6.377, 9.206, 5.505], [-4.781, 6.442, 5.505], [-3.182, 9.208, 5.498], [-3.185, 3.679, 5.513], [-1.591, 6.447, 5.505], [3.194, 3.683, 5.505], [-0.0, 3.686, 5.513], [-3.175, 9.212, 7.447], [-1.588, 6.453, 7.457], [3.2, 3.683, 7.458], [-4.778, 6.443, 7.459], [1.597, 0.925, 7.46], [-0.002, 3.69, 7.472], [-3.182, 3.676, 7.472], [-4.768, 8.292, 8.059], [-3.178, 5.524, 8.078], [1.601, 2.77, 8.079], [-1.595, 8.29, 8.113], [-3.184, 11.041, 8.114], [-1.588, 2.751, 8.115], [-0.006, 5.533, 8.113], [-4.722, 8.318, 10.006], [-3.146, 5.559, 10.027], [1.648, 2.781, 10.028], [-1.558, 8.32, 10.079], [-7.921, 8.296, 10.08], [-1.552, 2.763, 10.083], [0.022, 5.558, 10.08], [-4.733, 6.49, 10.615], [-6.31, 9.224, 10.617], [-3.159, 3.713, 10.678], [0.042, 3.693, 10.678], [-3.194, 9.199, 10.796], [3.208, 3.648, 10.776], [-1.614, 6.474, 10.773], [-4.946, 6.565, 12.692], [-6.345, 9.003, 12.691], [-2.526, 7.964, 12.739], [-3.932, 10.394, 12.74], [-3.526, 4.131, 12.734], [0.223, 3.163, 12.735], [-1.15, 5.576, 12.817], [2.658, 4.494, 12.818], [-6.82, 7.106, 13.586], [-4.45, 8.475, 13.557], [-3.06, 6.065, 13.59], [-0.634, 7.459, 13.617], [2.129, 2.596, 13.596], [-0.234, 1.24, 13.614], [0.753, 5.028, 13.632], [-1.644, 3.659, 13.63], [-3.24, 9.172, 15.293], [-5.629, 7.793, 15.298], [-1.844, 6.756, 15.311], [3.336, 3.305, 15.312], [-4.238, 5.383, 15.313], [0.95, 1.918, 15.314], [-0.446, 4.337, 15.328], [-2.842, 2.964, 15.329], [-1.353, 8.657, 16.183], [-7.526, 8.302, 16.183], [-0.946, 2.438, 16.198], [-2.341, 4.864, 16.197], [-3.734, 7.282, 16.181], [-5.124, 9.688, 16.182], [1.449, 3.821, 16.198], [0.046, 6.242, 16.198], [-3.538, 4.169, 17.886], [-4.933, 6.586, 17.881], [-6.326, 8.999, 17.882], [0.25, 3.131, 17.888], [-1.147, 5.551, 17.89], [-2.542, 7.967, 17.883], [-3.935, 10.379, 17.884], [2.642, 4.511, 17.89], [-0.649, 7.45, 18.762], [-6.825, 7.102, 18.761], [-0.247, 1.231, 18.762], [-1.644, 3.65, 18.763], [-3.041, 6.07, 18.76], [-4.434, 8.483, 18.76], [2.144, 2.612, 18.763], [0.748, 5.031, 18.764], [-2.839, 2.96, 20.451], [-4.235, 5.378, 20.45], [-5.63, 7.793, 20.451], [0.947, 1.924, 20.453], [-0.448, 4.34, 20.452], [-1.844, 6.758, 20.451], [-3.238, 9.173, 20.452], [3.339, 3.304, 20.453], [0.05, 6.24, 21.328], [-1.345, 8.656, 21.33], [-7.522, 8.31, 21.333], [-0.946, 2.441, 21.331], [-2.342, 4.859, 21.326], [-3.737, 7.276, 21.328], [-5.131, 9.69, 21.333], [1.446, 3.822, 21.332]]}}, {"contact_face": "(0001)", "contact_strains_percent": [-3.5, -3.5], "area_angstrom2": 61.6, "formula": "C36Ga55N60W45", "electron_barrier_eV": -0.07, "hole_barrier_eV": 3.22, "interface_energy_J_per_m2": 2.44, "rough_electron_barrier_at_the_opposite_face_eV": 1.65, "k_mesh": [4, 4, 1], "largest_force_eV_per_angstrom": 0.106, "relaxation_settled": true, "thickest_mixed_layer_angstrom": 0.0, "contact_atoms": 81, "contact_atoms_over_3.6_angstrom_from_the_semiconductors": 50, "structure_from_the_learned_potential": {"lattice_angstrom": [[6.377, 5.523, 0.0], [-7.971, 2.761, 0.0], [-0.071, -2.05, 35.133]], "species": ["W", "W", "W", "W", "W", "W", "W", "W", "W", "C", "C", "C", "C", "C", "C", "C", "C", "C", "W", "W", "W", "W", "W", "W", "W", "W", "W", "N", "N", "N", "N", "N", "Ga", "Ga", "Ga", "Ga", "Ga", "Ga", "Ga", "N", "N", "N", "N", "N", "N", "N", "Ga", "Ga", "Ga", "Ga", "Ga", "Ga", "Ga", "N", "N", "N", "N", "N", "N", "N", "Ga", "Ga", "Ga", "Ga", "Ga", "Ga", "Ga", "N", "N", "N", "N", "N", "N", "N", "Ga", "Ga", "Ga", "Ga", "Ga", "Ga", "Ga", "N", "N", "N", "N", "N", "N", "N", "Ga", "Ga", "Ga", "Ga", "Ga", "Ga", "Ga", "N", "N", "N", "N", "N", "N", "N", "Ga", "Ga", "Ga", "Ga", "Ga", "Ga", "Ga", "N", "N", "N", "N", "N", "N", "N", "Ga", "Ga", "Ga", "Ga", "Ga", "Ga", "Ga", "N", "N", "N", "N", "N", "N", "N", "Ga", "Ga", "Ga", "Ga", "Ga", "Ga", "N", "N", "N", "N", "N", "N", "W", "W", "W", "W", "W", "W", "W", "W", "W", "C", "C", "C", "C", "C", "C", "C", "C", "C", "W", "W", "W", "W", "W", "W", "W", "W", "W", "C", "C", "C", "C", "C", "C", "C", "C", "C", "W", "W", "W", "W", "W", "W", "W", "W", "W", "C", "C", "C", "C", "C", "C", "C", "C", "C"], "cartesian_positions_angstrom": [[0.002, 1.32, -14.004], [4.252, 5.002, -14.009], [2.125, 3.156, -14.008], [-2.657, 2.242, -14.006], [-3.188, 5.004, -14.007], [-1.06, 6.845, -14.004], [-0.532, 4.081, -14.004], [1.595, 5.921, -14.003], [-5.313, 3.163, -14.002], [3.712, 3.474, -12.577], [1.594, 1.613, -12.561], [5.854, 5.301, -12.564], [-1.06, 2.553, -12.564], [-3.719, 3.468, -12.565], [3.179, 6.226, -12.563], [1.06, 4.384, -12.561], [-1.584, 5.319, -12.561], [0.542, 7.144, -12.551], [-0.021, 1.305, -11.168], [4.254, 5.032, -11.156], [-2.631, 2.226, -11.15], [1.598, 5.904, -11.126], [2.105, 3.146, -11.117], [-0.53, 4.077, -11.117], [-1.04, 6.856, -11.115], [-3.189, 5.021, -11.106], [-5.308, 3.154, -11.084], [3.692, 3.559, -9.89], [-3.643, 3.426, -9.876], [1.042, 4.36, -9.842], [0.598, 7.106, -9.832], [-1.582, 5.355, -9.839], [-1.591, 0.932, -8.274], [0.087, 3.748, -8.108], [1.5, 6.487, -8.081], [-1.588, 6.335, -8.076], [3.217, 3.681, -8.031], [-3.214, 3.673, -8.016], [-6.366, 3.678, -8.216], [-1.6, 8.246, -7.583], [-1.542, 2.774, -7.544], [3.164, 5.573, -7.543], [1.611, 2.727, -7.468], [-3.19, 5.503, -7.377], [-4.821, 2.779, -7.403], [0.004, 5.518, -7.362], [-4.799, 2.766, -5.48], [-3.185, 5.519, -5.458], [-1.575, 2.755, -5.544], [0.004, 5.52, -5.453], [-0.002, -0.007, -5.569], [1.596, 2.746, -5.508], [3.186, 5.545, -5.543], [-6.398, 3.676, -4.869], [3.179, 3.697, -4.881], [-3.176, 3.665, -4.87], [-1.593, 6.456, -4.86], [-1.588, 0.916, -4.905], [0.003, 3.668, -4.868], [1.603, 6.444, -4.858], [-6.377, 3.682, -2.917], [3.188, 3.682, -2.917], [-3.188, 3.682, -2.917], [-1.594, 6.443, -2.917], [-1.594, 0.92, -2.917], [0.0, 3.682, -2.917], [1.594, 6.443, -2.917], [-4.783, 2.761, -2.277], [-3.188, 5.522, -2.277], [-1.594, 2.761, -2.277], [0.0, 5.522, -2.277], [0.0, 0.0, -2.277], [1.594, 2.761, -2.277], [3.188, 5.522, -2.277], [-4.783, 2.761, -0.32], [-3.188, 5.522, -0.32], [-1.594, 2.761, -0.32], [0.0, 5.522, -0.32], [0.0, 0.0, -0.32], [1.594, 2.761, -0.32], [3.188, 5.522, -0.32], [-6.377, 3.682, 0.32], [3.188, 3.682, 0.32], [-3.188, 3.682, 0.32], [-1.594, 6.443, 0.32], [-1.594, 0.92, 0.32], [0.0, 3.682, 0.32], [1.594, 6.443, 0.32], [-6.377, 3.682, 2.277], [3.188, 3.682, 2.277], [-3.188, 3.682, 2.277], [-1.594, 6.443, 2.277], [-1.594, 0.92, 2.277], [0.0, 3.682, 2.277], [1.594, 6.443, 2.277], [-4.783, 2.761, 2.917], [-3.188, 5.522, 2.917], [-1.594, 2.761, 2.917], [0.0, 5.522, 2.917], [0.0, 0.0, 2.917], [1.594, 2.761, 2.917], [3.188, 5.522, 2.917], [-4.778, 2.766, 4.853], [-3.188, 5.521, 4.862], [-1.589, 2.77, 4.864], [-0.001, 5.519, 4.861], [0.008, -0.007, 4.85], [1.58, 2.772, 4.85], [3.193, 5.534, 4.85], [-6.373, 3.688, 5.515], [3.177, 3.69, 5.494], [-3.2, 3.684, 5.514], [-1.591, 6.443, 5.545], [-1.577, 0.909, 5.486], [0.006, 3.693, 5.533], [1.59, 6.445, 5.53], [3.147, 3.707, 7.402], [-1.539, 0.998, 7.411], [-6.354, 3.704, 7.432], [1.572, 6.426, 7.454], [-3.133, 3.619, 7.457], [-1.589, 6.459, 7.483], [-0.08, 3.659, 7.494], [-3.237, 5.529, 8.042], [-1.608, 2.74, 8.099], [3.228, 5.547, 8.057], [1.594, 2.793, 8.14], [-7.931, 2.77, 8.159], [-4.786, 2.744, 8.133], [-0.02, 5.509, 8.189], [-3.474, 5.54, 9.87], [3.583, 5.75, 9.875], [-4.872, 2.594, 10.015], [-7.569, 3.026, 10.044], [1.3, 2.639, 10.033], [0.024, 5.523, 10.122], [-0.094, 3.65, 10.89], [3.149, 4.14, 11.007], [-4.2, 4.162, 11.038], [-1.212, 0.543, 11.071], [-2.128, 5.991, 11.114], [-3.705, 1.454, 11.091], [-5.946, 3.867, 12.251], [0.995, 6.642, 12.374], [-0.619, 2.109, 12.387], [1.503, 3.878, 12.4], [-1.697, 7.549, 12.448], [-1.102, 4.76, 12.444], [-3.237, 2.957, 12.467], [-3.78, 5.7, 12.475], [3.641, 5.712, 12.49], [-6.453, 2.348, 13.794], [0.996, 2.336, 13.794], [-4.347, 4.171, 13.846], [0.474, 5.12, 13.846], [-1.669, 3.256, 13.866], [-1.138, 0.494, 13.878], [-3.798, 1.425, 13.875], [3.13, 4.178, 13.892], [-2.207, 6.024, 13.897], [-5.925, 3.872, 15.277], [0.988, 6.64, 15.3], [1.522, 3.871, 15.301], [-0.596, 2.034, 15.307], [-1.663, 7.558, 15.317], [-3.263, 2.955, 15.32], [-3.793, 5.712, 15.327], [-1.129, 4.796, 15.323], [3.65, 5.714, 15.33], [-3.794, 1.42, 16.765], [-6.447, 2.341, 16.75], [0.463, 5.102, 16.756], [-1.133, 0.5, 16.767], [-2.196, 6.021, 16.77], [-1.664, 3.26, 16.761], [3.115, 4.18, 16.769], [-4.326, 4.179, 16.759], [0.992, 2.34, 16.748], [0.991, 6.635, 18.216], [-1.664, 7.556, 18.22], [-1.132, 4.794, 18.222], [3.649, 5.715, 18.225], [-3.791, 5.713, 18.223], [-3.26, 2.954, 18.221], [1.522, 3.872, 18.217], [-5.918, 3.873, 18.209], [-0.6, 2.033, 18.216], [-3.792, 1.419, 19.673], [-6.45, 2.338, 19.672], [0.462, 5.102, 19.672], [-1.134, 0.496, 19.676], [-2.197, 6.023, 19.677], [-1.665, 3.26, 19.672], [3.119, 4.18, 19.676], [-4.324, 4.181, 19.67], [0.992, 2.337, 19.67]]}, "structure_relaxed_in_r2scan": {"lattice_angstrom": [[6.377, 5.523, 0.0], [-7.971, 2.761, 0.0], [-0.071, -2.059, 35.015]], "species": ["W", "W", "W", "W", "W", "W", "W", "W", "W", "C", "C", "C", "C", "C", "C", "C", "C", "C", "W", "W", "W", "W", "W", "W", "W", "W", "W", "N", "N", "N", "N", "N", "Ga", "Ga", "Ga", "Ga", "Ga", "Ga", "Ga", "N", "N", "N", "N", "N", "N", "N", "Ga", "Ga", "Ga", "Ga", "Ga", "Ga", "Ga", "N", "N", "N", "N", "N", "N", "N", "Ga", "Ga", "Ga", "Ga", "Ga", "Ga", "Ga", "N", "N", "N", "N", "N", "N", "N", "Ga", "Ga", "Ga", "Ga", "Ga", "Ga", "Ga", "N", "N", "N", "N", "N", "N", "N", "Ga", "Ga", "Ga", "Ga", "Ga", "Ga", "Ga", "N", "N", "N", "N", "N", "N", "N", "Ga", "Ga", "Ga", "Ga", "Ga", "Ga", "Ga", "N", "N", "N", "N", "N", "N", "N", "Ga", "Ga", "Ga", "Ga", "Ga", "Ga", "Ga", "N", "N", "N", "N", "N", "N", "N", "Ga", "Ga", "Ga", "Ga", "Ga", "Ga", "N", "N", "N", "N", "N", "N", "W", "W", "W", "W", "W", "W", "W", "W", "W", "C", "C", "C", "C", "C", "C", "C", "C", "C", "W", "W", "W", "W", "W", "W", "W", "W", "W", "C", "C", "C", "C", "C", "C", "C", "C", "C", "W", "W", "W", "W", "W", "W", "W", "W", "W", "C", "C", "C", "C", "C", "C", "C", "C", "C"], "cartesian_positions_angstrom": [[-0.002, 1.327, -13.978], [4.248, 5.014, -13.98], [2.12, 3.163, -13.979], [-2.658, 2.246, -13.98], [-3.191, 5.012, -13.982], [-1.062, 6.855, -13.97], [-0.536, 4.088, -13.973], [1.594, 5.928, -13.969], [-5.316, 3.17, -13.972], [3.704, 3.485, -12.55], [1.587, 1.622, -12.538], [5.844, 5.314, -12.533], [-1.064, 2.557, -12.538], [-3.722, 3.473, -12.54], [3.179, 6.237, -12.548], [1.05, 4.396, -12.536], [-1.589, 5.329, -12.544], [0.539, 7.145, -12.526], [-0.025, 1.309, -11.154], [4.244, 5.038, -11.146], [-2.64, 2.241, -11.147], [1.597, 5.914, -11.107], [2.102, 3.165, -11.12], [-0.542, 4.089, -11.111], [-1.044, 6.862, -11.105], [-3.19, 5.032, -11.112], [-5.31, 3.157, -11.082], [3.694, 3.543, -9.891], [-3.654, 3.454, -9.88], [1.022, 4.33, -9.843], [0.592, 7.121, -9.825], [-1.602, 5.374, -9.845], [-1.6, 0.929, -8.344], [0.111, 3.747, -8.095], [1.489, 6.509, -8.072], [-1.598, 6.31, -8.078], [3.231, 3.685, -8.033], [-3.218, 3.664, -8.02], [-6.366, 3.678, -8.222], [-1.61, 8.239, -7.593], [-1.539, 2.769, -7.554], [3.161, 5.575, -7.539], [1.628, 2.734, -7.454], [-3.191, 5.49, -7.364], [-4.821, 2.784, -7.381], [0.004, 5.52, -7.358], [-4.8, 2.766, -5.469], [-3.184, 5.514, -5.453], [-1.577, 2.749, -5.559], [0.003, 5.519, -5.45], [-0.006, -0.003, -5.582], [1.6, 2.747, -5.506], [3.191, 5.543, -5.552], [-6.401, 3.676, -4.86], [3.184, 3.697, -4.868], [-3.173, 3.662, -4.857], [-1.593, 6.46, -4.855], [-1.587, 0.916, -4.896], [0.001, 3.666, -4.862], [1.606, 6.441, -4.85], [-6.377, 3.682, -2.917], [3.188, 3.682, -2.917], [-3.188, 3.682, -2.917], [-1.594, 6.443, -2.917], [-1.594, 0.92, -2.917], [0.0, 3.682, -2.917], [1.594, 6.443, -2.917], [-4.783, 2.761, -2.277], [-3.188, 5.522, -2.277], [-1.594, 2.761, -2.277], [0.0, 5.522, -2.277], [0.0, 0.0, -2.277], [1.594, 2.761, -2.277], [3.188, 5.522, -2.277], [-4.783, 2.761, -0.32], [-3.188, 5.522, -0.32], [-1.594, 2.761, -0.32], [0.0, 5.522, -0.32], [0.0, 0.0, -0.32], [1.594, 2.761, -0.32], [3.188, 5.522, -0.32], [-6.377, 3.682, 0.32], [3.188, 3.682, 0.32], [-3.188, 3.682, 0.32], [-1.594, 6.443, 0.32], [-1.594, 0.92, 0.32], [0.0, 3.682, 0.32], [1.594, 6.443, 0.32], [-6.377, 3.682, 2.277], [3.188, 3.682, 2.277], [-3.188, 3.682, 2.277], [-1.594, 6.443, 2.277], [-1.594, 0.92, 2.277], [0.0, 3.682, 2.277], [1.594, 6.443, 2.277], [-4.783, 2.761, 2.917], [-3.188, 5.522, 2.917], [-1.594, 2.761, 2.917], [0.0, 5.522, 2.917], [0.0, 0.0, 2.917], [1.594, 2.761, 2.917], [3.188, 5.522, 2.917], [-4.778, 2.765, 4.86], [-3.192, 5.52, 4.868], [-1.592, 2.77, 4.874], [-0.0, 5.516, 4.868], [0.005, -0.009, 4.856], [1.582, 2.77, 4.857], [3.192, 5.529, 4.856], [-6.373, 3.686, 5.514], [3.179, 3.69, 5.507], [-3.203, 3.687, 5.518], [-1.594, 6.44, 5.537], [-1.581, 0.909, 5.481], [0.008, 3.689, 5.523], [1.595, 6.444, 5.529], [3.146, 3.704, 7.43], [-1.542, 0.991, 7.418], [-6.361, 3.703, 7.442], [1.574, 6.433, 7.464], [-3.143, 3.625, 7.481], [-1.585, 6.449, 7.484], [-0.067, 3.661, 7.5], [-3.232, 5.532, 8.069], [-1.604, 2.744, 8.069], [3.23, 5.55, 8.079], [1.595, 2.784, 8.142], [-7.946, 2.759, 8.136], [-4.789, 2.747, 8.139], [-0.013, 5.509, 8.156], [-3.459, 5.543, 9.906], [3.584, 5.742, 9.903], [-4.939, 2.581, 10.039], [-7.571, 3.062, 10.032], [1.277, 2.614, 10.071], [0.044, 5.512, 10.121], [-0.085, 3.689, 10.862], [3.15, 4.136, 11.006], [-4.197, 4.159, 11.024], [-1.196, 0.524, 11.078], [-2.1, 5.996, 11.132], [-3.69, 1.467, 11.076], [-5.932, 3.877, 12.313], [0.994, 6.661, 12.361], [-0.618, 2.082, 12.422], [1.52, 3.85, 12.422], [-1.683, 7.557, 12.47], [-1.114, 4.754, 12.474], [-3.238, 2.955, 12.452], [-3.779, 5.7, 12.47], [3.637, 5.708, 12.478], [-6.45, 2.344, 13.789], [0.995, 2.332, 13.798], [-4.346, 4.167, 13.837], [0.465, 5.112, 13.813], [-1.666, 3.254, 13.847], [-1.141, 0.498, 13.853], [-3.797, 1.42, 13.851], [3.12, 4.178, 13.859], [-2.197, 6.021, 13.874], [-5.924, 3.871, 15.264], [0.985, 6.636, 15.271], [1.519, 3.87, 15.286], [-0.601, 2.032, 15.294], [-1.658, 7.557, 15.299], [-3.261, 2.951, 15.295], [-3.793, 5.711, 15.3], [-1.131, 4.791, 15.304], [3.647, 5.712, 15.3], [-3.797, 1.419, 16.714], [-6.443, 2.338, 16.718], [0.463, 5.102, 16.711], [-1.133, 0.497, 16.72], [-2.198, 6.022, 16.722], [-1.669, 3.256, 16.724], [3.112, 4.177, 16.726], [-4.328, 4.176, 16.711], [0.994, 2.336, 16.706], [0.989, 6.632, 18.161], [-1.667, 7.553, 18.163], [-1.135, 4.792, 18.169], [3.645, 5.713, 18.163], [-3.795, 5.711, 18.163], [-3.265, 2.952, 18.164], [1.52, 3.87, 18.164], [-5.92, 3.872, 18.159], [-0.603, 2.031, 18.165], [-3.796, 1.417, 19.597], [-6.451, 2.336, 19.594], [0.458, 5.098, 19.599], [-1.138, 0.494, 19.598], [-2.2, 6.02, 19.599], [-1.668, 3.259, 19.594], [3.114, 4.178, 19.594], [-4.329, 4.177, 19.595], [0.987, 2.337, 19.596]]}}], "notes_on_the_results": {"notes": ["in cells 1 and 2 the two interfaces together hold much more N than the semiconductor's formula gives, as the search could add and remove atoms; a real contact with less N to draw on could have another barrier", "at electron barriers under 0.29 eV the Fermi level is inside r²SCAN's own conduction band, whose electrons may hold the barrier up", "the search could add or remove atoms at the chemical potentials given, as if from a reservoir, and the interface energy includes what that gained; had the two crystals been their only source, with pure elements left over, the same cells would give 3.01 J/m², or less if those elements reacted in turn"]}, "run_times": ["structure search with the learned potential PET-MAD, 8 runs (88 to 208 atoms): 294 to 1,084 s each on 16 vCPUs (AMD EPYC, Intel Xeon).", "r²SCAN relaxation in our DFT code, 2 runs (196 to 208 atoms): 219 to 615 s each on 16 vCPUs (AMD EPYC).", "r²SCAN single point in our DFT code (208 atoms): 942 s on 16 vCPUs (AMD EPYC).", "r²SCAN single point in our DFT code (196 atoms): 423 s on 16 vCPUs (Intel Xeon)."]}